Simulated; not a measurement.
{"formula": "C4H6ClN3O5", "space_group": "Pca2_1", "property": "electric field gradients and quadrupole couplings", "method": {"name": "r²SCAN+rVV10", "program": "dft", "known_error": "In our tests on 74 crystals, 83 quadrupole couplings of various elements lay typically 10% from the measured ones, and within 25% four times in five, though small ones can be far off."}, "notes": ["The gradients are for atoms at rest. Vzz is the tensor's principal value of largest size. A coupling is the size of eQVzz/h, for the isotope's tabulated quadrupole moment Q (Stone, IAEA, INDC(NDS)-0833, 2021). A site's number counts its element's sites in the structure's order.", "Our tests had no ²H, and no ¹⁴N in a molecule. Where water or a CH₃, NH₃ or NH₄ group turns, a measured coupling is an average, and can be far smaller.", "The remaining notes are on the crystal's structure and ground state.", "In a crystal of molecules, the gap in r²SCAN+rVV10 was typically 35 to 45% narrower than by G₀W₀ in our tests."], "caution": "Some of these results are doubtful; see the notes after them.", "structure": {"cell": {"a": 17.145, "b": 4.91, "c": 8.747}, "sites": [["C", "4a", 0.1338, 0.0702, 0], ["C", "4a", 0.2014, 0.1802, 0.0519], ["C", "4a", 0.2001, 0.7665, 0.8311], ["C", "4a", 0.2275, 0.0783, 0.4929], ["H", "4a", 0.0771, 0.1353, 0.0405], ["H", "4a", 0.0813, 0.797, 0.8537], ["H", "4a", 0.1086, 0.086, 0.4943], ["H", "4a", 0.155, 0.3258, 0.6109], ["H", "4a", 0.1819, 0.7982, 0.3378], ["H", "4a", 0.2017, 0.3411, 0.1355], ["O", "4a", 0.022, 0.3023, 0.3254], ["O", "4a", 0.0305, 0.2776, 0.7422], ["O", "4a", 0.0487, 0.7075, 0.4645], ["O", "4a", 0.1053, 0.6385, 0.2214], ["O", "4a", 0.2012, 0.5909, 0.732], ["N", "4a", 0.1335, 0.8702, 0.8934], ["N", "4a", 0.1586, 0.1692, 0.535], ["N", "4a", 0.2316, 0.8757, 0.3872], ["Cl", "4a", 0.0354, 0.5943, 0.3135]], "relaxed_in": "r²SCAN+rVV10", "starting_structure": "a measured one from the Crystallography Open Database"}, "values": {"sites": {"C1": {"Vzz_1e21_V_per_m2": -4.02, "asymmetry": 0.89}, "C2": {"Vzz_1e21_V_per_m2": -1.39, "asymmetry": 0.4}, "C3": {"Vzz_1e21_V_per_m2": 2.2, "asymmetry": 0.74}, "C4": {"Vzz_1e21_V_per_m2": -3.15, "asymmetry": 0.98}, "H1": {"Vzz_1e21_V_per_m2": 2.69, "asymmetry": 0.06, "isotope": "2H", "quadrupole_coupling_size_MHz": 0.186, "highest_NQR_line_MHz": 0.143}, "H2": {"Vzz_1e21_V_per_m2": 2.93, "asymmetry": 0.18, "isotope": "2H", "quadrupole_coupling_size_MHz": 0.202, "highest_NQR_line_MHz": 0.161}, "H3": {"Vzz_1e21_V_per_m2": 3.38, "asymmetry": 0.17, "isotope": "2H", "quadrupole_coupling_size_MHz": 0.234, "highest_NQR_line_MHz": 0.186}, "H4": {"Vzz_1e21_V_per_m2": 3.14, "asymmetry": 0.16, "isotope": "2H", "quadrupole_coupling_size_MHz": 0.217, "highest_NQR_line_MHz": 0.171}, "H5": {"Vzz_1e21_V_per_m2": 2.84, "asymmetry": 0.2, "isotope": "2H", "quadrupole_coupling_size_MHz": 0.196, "highest_NQR_line_MHz": 0.157}, "H6": {"Vzz_1e21_V_per_m2": 2.84, "asymmetry": 0.08, "isotope": "2H", "quadrupole_coupling_size_MHz": 0.196, "highest_NQR_line_MHz": 0.151}, "O1": {"Vzz_1e21_V_per_m2": 19.7, "asymmetry": 0.06, "isotope": "17O", "quadrupole_coupling_size_MHz": 12.2, "highest_NQR_line_MHz": 3.66}, "O2": {"Vzz_1e21_V_per_m2": 19.2, "asymmetry": 0.05, "isotope": "17O", "quadrupole_coupling_size_MHz": 11.9, "highest_NQR_line_MHz": 3.57}, "O3": {"Vzz_1e21_V_per_m2": 19.6, "asymmetry": 0.03, "isotope": "17O", "quadrupole_coupling_size_MHz": 12.1, "highest_NQR_line_MHz": 3.64}, "O4": {"Vzz_1e21_V_per_m2": 19.7, "asymmetry": 0.04, "isotope": "17O", "quadrupole_coupling_size_MHz": 12.2, "highest_NQR_line_MHz": 3.66}, "O5": {"Vzz_1e21_V_per_m2": -13.4, "asymmetry": 0.59, "isotope": "17O", "quadrupole_coupling_size_MHz": 8.28, "highest_NQR_line_MHz": 2.34}, "N1": {"Vzz_1e21_V_per_m2": -5.62, "asymmetry": 0.51, "isotope": "14N", "quadrupole_coupling_size_MHz": 2.78, "highest_NQR_line_MHz": 2.44}, "N2": {"Vzz_1e21_V_per_m2": -5.84, "asymmetry": 0.54, "isotope": "14N", "quadrupole_coupling_size_MHz": 2.89, "highest_NQR_line_MHz": 2.55}, "N3": {"Vzz_1e21_V_per_m2": -6.35, "asymmetry": 0.46, "isotope": "14N", "quadrupole_coupling_size_MHz": 3.14, "highest_NQR_line_MHz": 2.71}, "Cl": {"Vzz_1e21_V_per_m2": -0.68, "asymmetry": 0.77, "Vzz_axis": "at 16° to its shortest bond (to O)", "isotope": "35Cl", "quadrupole_coupling_size_MHz": 1.34, "highest_NQR_line_MHz": 0.735}}}, "ground_state": {"method": "r²SCAN+rVV10", "program": "dft", "energy_above_hull_meV_per_atom": 527, "magnetic_order": "none"}, "notes_on_the_results": {"notes": ["By Löwdin's projections, Cl's p orbital along the axis of Vzz holds 1.00 electrons, and the two across it 1.01 each on average. These counts move charge from anions to cations, so they compare only between sites with like neighbours, and to about 0.03 electron. In our tests an imbalance of under 0.2 electron followed the gradient poorly.", "Where the asymmetry is near 1, Vzz's sign and axis say little."]}, "run_times": {"this_property": ["r²SCAN+rVV10 single point with electric field gradients (76 atoms, 64 k-points): 56 s on 16 vCPUs (Intel Xeon).", "r²SCAN+rVV10 single point (76 atoms, 64 k-points): 89 s on 16 vCPUs (Intel Xeon).", "Together these used 39 vCPU-minutes."]}}